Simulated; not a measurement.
{"formula": "Ag2PdF4", "space_group": "I4/mmm", "property": "Bader charges", "method": {"name": "r²SCAN, with Bader's analysis of the density", "program": "our DFT code", "known_error": "In our tests on over 100 crystals, our DFT code's and VASP's mean charges of an element differed by 0.01 e in the median, and by about 0.3 e at most, in perchlorates, where our DFT code's match a calculation with all the electrons."}, "notes": ["A Bader charge is not an oxidation state: in a salt it's usually smaller, and in an alloy it also counts how the atoms share the space.", "Our own script averages the atoms' charges, and gives any maximum of the density on a bond between two like atoms of a non-metal or metalloid to those atoms.", "The remaining notes are on the crystal's structure and ground state.", "r²SCAN puts Cu's and Ag's filled d levels too high, so such a compound's gap is typically 1 to 2 eV too narrow, and can close."], "structure": {"cell": {"a": 5.867, "c": 6.097}, "sites": [["Ag", "4d", 0, 0.5, 0.25], ["Pd", "2a", 0, 0, 0], ["F", "8h", 0.2377, 0.2377, 0]], "relaxed_in": "r²SCAN", "starting_structure": "a calculated one from the Alexandria database"}, "values": {"mean_charges_e": {"Ag": 0.79, "Pd": 1.07, "F": -0.66}, "mean_basin_volumes_Å3": {"Ag": 17.5, "Pd": 18.7, "F": 12.7}}, "ground_state": {"method": "r²SCAN", "program": "our DFT code", "energy_above_hull_meV_per_atom": 39, "magnetic_order": "none"}, "notes_on_the_results": {"notes": ["The remaining notes are on the crystal's structure and ground state.", "The crystal lies 39 meV per atom above another structure of this formula, one built by analogy with a form of Ag₂NiF₄, in space group P2_1/c."]}, "run_times": {"this_property": ["Our DFT code, r²SCAN single point with Bader charges (7 atoms, 7×7×7 k-mesh): 6 s on 4 vCPUs (AMD EPYC)."]}}